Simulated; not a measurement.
{"formula": "Ba2In2Ga", "space_group": "C2/m", "property": "relaxed structure and formation energy", "method": {"name": "r²SCAN", "program": "dft", "known_error": "On alloys and other crystals with few anions or none in our tests, it missed measured formation enthalpies by 0.05 eV per atom and volumes by 1.5% on average. Its competing phases and elements may have used any of our builds. Put on one zero, their energies agreed within 0.13 meV per atom in nine of ten, but about one magnetic run in fifty ended in another state."}, "notes": ["A learned potential took the relaxation's first steps, and DFT finished it. No distortion of lower symmetry was looked for, except any that an order of spins or orbitals brings, so the crystal may be unstable against one.", "The hull is built from a list of measured and predicted phases of these elements, in the same method. Most of those were relaxed by a learned potential and then loosely by DFT, which in a few left the potential's cell as it was.", "The states at the Fermi level are averaged over about 0.1 eV.", "A label such as Ba1 counts that element's sites, in the structure's order.", "The formation energy is relative to bcc Ba, tetragonal In and α-Ga.", "Our list of phases has no other structure of this formula, so none was compared."], "values": {"formation_energy_eV_per_atom": -0.552, "energy_above_hull_meV_per_atom": 50, "cohesive_energy_eV_per_atom": 2.89, "band_gap_eV": 0.0, "states_at_fermi_level_per_eV_per_atom": 0.54, "unenhanced_sommerfeld_coefficient_mJ_per_K2_per_mol_of_atoms": 1.27, "density_g_per_cm3": 5.31, "volume_Å3_per_atom": 35.92, "magnetic_order": "none", "dimensions_of_bonding": 3, "is_polar": false, "nearest_neighbours_Å": {"In–Ga": 2.7, "Ba–Ga": 3.53, "Ba–In": 3.56}, "neighbours": {"Ba1": "2 Ga at 3.53 Å, 6 In (1 at 3.56, 4 at 3.66 and 1 at 3.80 Å) and 7 Ba at 4.34 to 4.65 Å", "Ba2": "7 In (1 at 3.67, 2 at 3.74 and 4 at 3.82 Å), 4 Ga (2 at 3.72, 1 at 3.81 and 1 at 3.86 Å) and 6 Ba (2 at 4.63, 2 at 4.65 and 2 at 4.72 Å)", "In1": "2 Ga at 2.70 Å, 1 In at 2.86 Å and 6 Ba at 3.56 to 3.82 Å", "In2": "1 Ga at 2.79 Å, 1 In at 3.32 Å and 7 Ba (4 at 3.66, 1 at 3.80 and 2 at 3.82 Å)", "Ga": "3 In (2 at 2.70 and 1 at 2.79 Å) and 6 Ba at 3.53 to 3.86 Å"}, "lowest_mixture_of_other_formulas": [{"formula": "BaIn", "space_group": "Cmcm", "share_of_atoms": 0.4, "formation_energy_eV_per_atom": -0.579, "structure_is_from": "the Materials Project"}, {"formula": "BaGa2", "space_group": "P6/mmm", "share_of_atoms": 0.3, "formation_energy_eV_per_atom": -0.577, "structure_is_from": "the Materials Project"}, {"formula": "BaIn2", "space_group": "Imma", "share_of_atoms": 0.3, "formation_energy_eV_per_atom": -0.655, "structure_is_from": "the Materials Project"}], "energy_above_that_mixture_meV_per_atom": 50}, "structure": {"cell": {"a": 13.213, "b": 4.654, "c": 12.733, "beta": 113.44}, "sites": [["Ba", "4i", 0.1065, 0, 0.3964], ["Ba", "4i", 0.2917, 0, 0.8608], ["In", "4i", 0.0351, 0, 0.9072], ["In", "4i", 0.387, 0, 0.3794], ["Ga", "4i", 0.4431, 0, 0.1901]], "relaxed_in": "r²SCAN", "before_relaxation": {"source": "a calculated one from the Alexandria database", "space_group": "C2/m", "cell": {"a": 13.244, "b": 4.698, "c": 12.834, "beta": 113.72}, "sites": [["Ba", "4i", 0.1063, 0, 0.3956], ["Ba", "4i", 0.2923, 0, 0.8605], ["In", "4i", 0.0372, 0, 0.9085], ["In", "4i", 0.3855, 0, 0.3808], ["Ga", "4i", 0.4428, 0, 0.1912]]}}, "notes_on_the_results": {"notes": ["No moments survive from a start with parallel spins."]}, "run_times": {"relaxation_and_ground_state": ["The learned potential PET-MAD, first guess at the structure, which DFT may not use (10 atoms): 15 s on 4 vCPUs (AMD EPYC).", "r²SCAN single point, 2 runs (10 atoms): 15 s (120 k-points, light settings) and 25 s (30 k-points, spin-polarised) on 4 vCPUs (AMD EPYC).", "r²SCAN single point (10 atoms, 120 k-points, spin-polarised, light settings): 19 s on 16 vCPUs (AMD EPYC).", "r²SCAN relaxation, 2 runs (10 atoms): 17 s (135 k-points, 7 steps) and 23 s (288 k-points, 4 steps) on 16 vCPUs (AMD EPYC).", "r²SCAN single point with band energies (10 atoms, 135 k-points, bands at 182 k-points): 15 s on 16 vCPUs (AMD EPYC).", "Together these used 23 vCPU-minutes."]}}